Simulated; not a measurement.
{"formula": "CuNiPtS4", "space_group": "Imma", "property": "relaxed structure and formation energy", "method": {"name": "r²SCAN", "program": "dft", "known_error": "On magnetic metals in our tests, it missed measured formation enthalpies by 0.08 eV per atom and volumes by 2% on average. Its competing phases and elements may have used any of our builds. Put on one zero, their energies agreed within 0.13 meV per atom in nine of ten, but about one magnetic run in fifty ended in another state."}, "notes": ["A learned potential took the relaxation's first steps, and DFT finished it. No distortion of lower symmetry was looked for, except any that an order of spins or orbitals brings, so the crystal may be unstable against one.", "The values with spin–orbit coupling rest on a further run, with no atom moved and the spins started along c. All the others leave it out.", "The hull is built from a list of measured and predicted phases of these elements, in the same method. Most of those were relaxed by a learned potential and then loosely by DFT, which in a few left the potential's cell as it was.", "In our tests the cohesive energies of 22 transition metals missed by 0.4 eV per atom on average, and a compound carries its elements' errors in proportion.", "The states at the Fermi level are averaged over about 0.1 eV.", "A label such as S1 counts that element's sites, in the structure's order.", "Our list of phases has no other structure of this formula, so none was compared.", "Without a U, r²SCAN can turn an insulating sulfide or selenide with moments into a metal, as r²SCAN did GaV₄S₈ in our tests, though most such metals had no gap in HSE06 either.", "r²SCAN can give a metal moments that are too large, or that the real one lacks, and can choose the wrong order."], "structure": {"cell": {"a": 6.77, "b": 6.975, "c": 9.921}, "sites": [["Cu", "4e", 0, 0.25, 0.6383], ["Ni", "4c", 0.25, 0.25, 0.25], ["Pt", "4a", 0, 0, 0], ["S", "8h", 0, 0.0246, 0.2395], ["S", "8i", 0.2384, 0.25, 0.0098]], "relaxed_in": "r²SCAN", "before_relaxation": {"source": "a calculated one from the Alexandria database", "space_group": "Imma", "cell": {"a": 6.826, "b": 7.042, "c": 9.867}, "sites": [["Cu", "4e", 0, 0.25, 0.6362], ["Ni", "4c", 0.25, 0.25, 0.25], ["Pt", "4a", 0, 0, 0], ["S", "8h", 0, 0.0271, 0.2425], ["S", "8i", 0.2366, 0.25, 0.014]]}}, "values": {"formation_energy_eV_per_atom": -0.461, "energy_above_hull_meV_per_atom": 0, "cohesive_energy_eV_per_atom": 4.18, "band_gap_eV": 0.0, "states_at_fermi_level_per_eV_per_atom": 0.24, "unenhanced_sommerfeld_coefficient_mJ_per_K2_per_mol_of_atoms": 0.57, "density_g_per_cm3": 6.32, "volume_Å3_per_atom": 16.73, "magnetic_order": "ferromagnetic", "kind_of_order_is_decided_in_this_method": true, "net_moment_μB_per_formula_unit": 1.0, "formation_energy_with_spin_orbit_eV_per_atom": -0.463, "band_gap_with_spin_orbit_eV": 0.0, "states_at_fermi_level_with_spin_orbit_per_eV_per_atom": 0.24, "dimensions_of_bonding": 3, "is_polar": false, "nearest_neighbours_Å": {"Cu–S": 2.27, "Ni–S": 2.31, "Pt–S": 2.38}, "neighbours": {"Cu": "4 S (2 at 2.27 and 2 at 2.30 Å) [CuS₄ tetrahedron, angles 101 to 115°]", "Ni": "6 S (4 at 2.31 and 2 at 2.38 Å) [NiS₆ octahedron, angles 86 to 94°]", "Pt": "6 S at 2.38 Å [PtS₆ octahedron, angles 85 to 95°]", "S1": "1 Cu at 2.27 Å, 2 Ni at 2.31 Å and 1 Pt at 2.38 Å", "S2": "1 Cu at 2.30 Å, 2 Pt at 2.38 Å and 1 Ni at 2.38 Å"}, "shortest_distances_of_other_pairs_Å": {"Ni–Ni": 3.38, "Ni–Pt": 3.47, "Pt–Pt": 3.49, "Cu–Pt": 3.99}, "lowest_mixture_of_other_formulas": [{"formula": "CuNi2S4", "space_group": "Fd-3m", "share_of_atoms": 0.5, "formation_energy_eV_per_atom": -0.431, "structure_is_by_analogy": true}, {"formula": "CuPt2S4", "space_group": "P2/m", "share_of_atoms": 0.5, "formation_energy_eV_per_atom": -0.44, "structure_is_from": "the Materials Project"}], "energy_above_that_mixture_meV_per_atom": -25}, "notes_on_the_results": {"notes": ["Through its 4 S, Cu shares corners with 6 Ni and 6 Pt. Through its 6 S, Ni shares edges with 2 Ni and 4 Pt, and corners with 6 Cu. Through its 6 S, Pt shares edges with 4 Ni and 2 Pt, and corners with 6 Cu.", "The formation energy is relative to fcc Cu, ferromagnetic fcc Ni, fcc Pt and orthorhombic S₈.", "The relaxed crystal is itself among the listed phases, one from Alexandria.", "It has no gap, as the valence and conduction bands overlap, by at least 0.69 eV.", "With spin–orbit coupling it has no gap, as the valence and conduction bands, of both spins together, overlap by at least 0.69 eV. Without it there is none, as they overlap by at least 0.69 eV. The two overlaps come from different k-points, so a change in them needn't all be the coupling's."]}, "run_times": {"relaxation_and_ground_state": ["The learned potential PET-OMat, first guess at the structure, which DFT may not use (14 atoms): 9 s on 4 vCPUs (AMD EPYC).", "r²SCAN single point, 2 runs (14 atoms): 15 s (192 k-points, light settings) and 17 s (48 k-points, spin-polarised) on 4 vCPUs (AMD EPYC).", "r²SCAN single point, 15 runs (spin-polarised): from 10 s (14 atoms, 192 k-points, light settings) to 1.7 min (56 atoms, 96 k-points) on 16 vCPUs (AMD EPYC), summing to 8.7 min.", "r²SCAN relaxation, 3 runs (spin-polarised): from 20 s (14 atoms, 192 k-points, 6 steps) to 2.2 min (56 atoms, 48 k-points, 5 steps) on 16 vCPUs (AMD EPYC), summing to 3.0 min.", "r²SCAN single point with band energies, 4 runs (14 atoms, 384 k-points, spin-polarised): from 20 s (bands at 26 k-points) to 34 s (bands at 176 k-points) on 16 vCPUs (AMD EPYC), summing to 96 s.", "r²SCAN single point with density of states (14 atoms, 75 k-points, 600-point k-mesh for the density of states, spin-polarised): 18 s on 16 vCPUs (AMD EPYC).", "r²SCAN+SOC single point with density of states (14 atoms, 75 k-points, 600-point k-mesh for the density of states): 43 s on 16 vCPUs (AMD EPYC).", "r²SCAN+SOC single point with band energies (14 atoms, 75 k-points, bands at 18 k-points): 25 s on 16 vCPUs (AMD EPYC).", "Together these used 4.0 vCPU-hours."]}}